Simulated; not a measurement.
{"formula": "ZnFeF5", "space_group": "P-1", "property": "orbital make-up of the electronic states", "method": {"name": "r²SCAN+U (U = 2.5 eV on Fe), with Löwdin's projections of the states", "program": "our DFT code", "known_error": "In our tests on eleven compounds of Cr to Ni, VASP's U, which acts on other orbitals than our DFT code's, gave the d states 1 to 9 points more of the valence edge, in one made the lowest empty state another band's, and moved the d states' centre up by up to 0.4 eV and the anion's p down by up to 0.6 in the five where those were compared, while another choice of orbitals often changes a share by 10 to 60% of itself."}, "notes": ["Our DFT code projects the states on free atoms' orbitals, made orthogonal by Löwdin's method, and our own script averages over energy, so counts and shares are approximate.", "A shell's centre is the mean energy of the middle 80% of its filled states, over all its element's atoms, and its marks are the means around their 10% and 90% points. Its count includes its share of the bonds, so a formally empty shell has one too.", "What a shell has below the lowest energy that is counted, as in the 2s bands of N, O and F, is left out, so its count can be short.", "In our tests against measurement (in arXiv:1505.05245 and arXiv:2007.11150), r²SCAN put the d states of Zn and Cd 1.6 to 3.2 eV too high.", "Energies are from the valence-band top, and states are counted down to −12 eV, or −17 for Zn 3d. A shell may have gaps between its marks, so its centre is a mean and needn't be a level. Weight in a distant band can pull a mark far out, and the centre too.", "The U lowers the filled states of the shell that it acts on and raises the empty ones, so these figures depend on its size.", "The shares of the highest filled and the lowest empty state are means over any states that are degenerate with them. Those within 0.3 eV can differ, since a flatter band nearby can outweigh that state.", "The rest of the states lies in shells that aren't named, such as most elements' outer s, or in no orbital, as between the atoms. Most metals' empty p shells aren't projected on, so their neighbours' counts and shares take in part of that weight.", "The remaining notes are on the crystal's structure and ground state.", "In our tests on five chlorides and bromides, the gap in r²SCAN with a U was up to 1.5 eV too narrow. We have tested no fluoride, whose gap may be several eV too narrow.", "r²SCAN+U can choose the wrong magnetic order, or give one to a crystal that really has none."], "structure": {"cell": {"a": 5.16, "b": 5.328, "c": 7.299, "alpha": 109.25, "beta": 97.06, "gamma": 107.26}, "sites": [["Zn", "2i", 0.4742, 0.2491, 0.7659], ["Fe", "1a", 0, 0, 0], ["Fe", "1g", 0, 0.5, 0.5], ["F", "2i", 0.1011, 0.8508, 0.7452], ["F", "2i", 0.1779, 0.3367, 0.6488], ["F", "2i", 0.2852, 0.9095, 0.1294], ["F", "2i", 0.2879, 0.3481, 0.0332], ["F", "2i", 0.3417, 0.7009, 0.4502]], "relaxed_in": "r²SCAN+U (U = 2.5 eV on Fe)", "starting_structure": "a calculated one from the Materials Project"}, "values": {"filled_shells": {"Zn 3d": {"electrons_per_atom": 9.9, "centre_eV": -3.22, "lower_mark_eV": -4.7, "upper_mark_eV": -1.3}, "Fe 3d": {"electrons_per_atom": 5.5, "centre_eV": -5.6, "lower_mark_eV": -7.1, "upper_mark_eV": -1.8}, "F 2p": {"electrons_per_atom": 5.7, "centre_eV": -2.8, "lower_mark_eV": -5.4, "upper_mark_eV": -1.2}}, "shares_within_0.3_eV_of_the_valence_band_top_percent": {"F 2p": 61, "Zn 3d": 20, "Fe 3d": 16, "the rest": 3}, "shares_within_0.3_eV_of_the_conduction_band_bottom_percent": {"Fe 3d": 92, "F 2p": 7, "the rest": 1}, "shares_of_the_highest_filled_state_percent": {"F 2p": 61, "Zn 3d": 22, "Fe 3d": 14, "the rest": 2}, "shares_of_the_lowest_empty_state_percent": {"Fe 3d": 93, "F 2p": 6, "the rest": 1}}, "ground_state": {"method": "r²SCAN+U", "program": "our DFT code", "energy_above_hull_meV_per_atom": 54, "magnetic_order": "antiferromagnetic"}, "notes_on_the_results": {"notes": ["The remaining notes are on the crystal's structure and ground state.", "The crystal's relaxation began in space group C2/c with 14 atoms in the primitive cell, and didn't keep that symmetry."]}, "run_times": {"this_property": ["Our DFT code, r²SCAN+U single point with density of states (28 atoms, 60 k-points, 594-point k-mesh for the density of states, spin-polarised): 3.6 min on 16 vCPUs (AMD EPYC)."]}}